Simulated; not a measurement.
{"formula": "EuTe", "space_group": "Fm-3m", "property": "magnetic ordering temperature, exchange couplings and magnons", "method": {"name": "r²SCAN+U (U = 5.4 eV on Eu) linear response, with a classical Monte Carlo", "program": "The DFT code and UppASD 6.0.2"}, "notes": ["These values belong to the calculated collinear order, which may well not be the real one, and another order would have others.", "The spins are turned slightly, with all the electrons free to relax, and the energy is mapped on E = −Σ J e·e over pairs of unit vectors, so a positive J favours parallel spins.", "The model leaves out anisotropy, which can hold a collinear order against a small gain.", "The Curie–Weiss temperature is much rougher than an ordering temperature, and can have the wrong sign where couplings compete.", "A coupling's neighbours are the number of such pairs that an atom of its first site has, on average.", "The values leave out spin–orbit coupling.", "The remaining notes are on the crystal's structure and ground state.", "r²SCAN can make the volume of a compound of divalent Eu 5% too small."], "caution": "Some of these results are doubtful; see the notes after them.", "values": {"curie_temperature_K": null, "mean_field_temperature_K": null, "curie_weiss_temperature_K": -12, "model_keeps_the_order": false, "magnon_bandwidth_meV": null, "mean_spins_with_what_they_induce_μB": {"Eu": 7.0}, "chief_couplings": [{"pair": "Eu–Eu", "distance_Å": 4.6, "neighbours": 12, "J_meV": 0.35}, {"pair": "Eu–Eu", "distance_Å": 6.51, "neighbours": 6, "J_meV": -1.2}]}, "measured": ["The measured magnetic order is antiferromagnetic, in a type II pattern, with ferromagnetic (111) planes, at low temperature (quoted by Achleitner, arXiv:1103.1831, 2011).", "The measured Néel temperature is 9.6 K, by ultrasonic attenuation, on a single crystal (Shapira and Reed, Physical Review B, 1972).", "The measured Weiss temperature is −1 ± 2 K, from a Curie-Weiss fit, on an insulating single crystal (Oliveira et al., Physical Review B, 1972).", "A real order can be non-collinear, or repeat over a longer distance than any of the few arrangements that are calculated.", "A measured Weiss temperature is the intercept of a fit, and depends on the range that is fitted and on the crystal field as well as on the exchange.", "Measured: Curie-Weiss temperature -6 K.", "Measured: Curie-Weiss temperature -4 K (rock salt)."], "structure": {"cell": {"a": 6.507}, "sites": [["Eu", "4a", 0, 0, 0], ["Te", "4b", 0.5, 0.5, 0.5]], "relaxed_in": "r²SCAN+rVV10", "starting_structure": "a measured one from the Crystallography Open Database"}, "ground_state": {"method": "r²SCAN+rVV10", "program": "dft", "energy_above_hull_meV_per_atom": 0, "magnetic_order": "ferromagnetic"}, "notes_on_the_results": {"notes": ["Europium's couplings are weak, so they can be sensitive to the PAW data, to the U, and to the orbitals on which that acts, which here are orthogonalised pseudo-atomic ones.", "In this calculation it is an insulator.", "All of one atom's couplings add up to: Eu −3.21 meV. The model fades them out between 7 and 14 Å, and each sum is of the faded ones, though the chief couplings are given whole.", "Cooled in UppASD, the model ends in a spiral or canted state, 5.2 meV per spin below this order. In that state the Eu–Eu pairs at 4.60 Å that are parallel in this order have a mean cosine of 0.00, and the Eu–Eu pairs at 6.51 Å that are parallel in this order have a mean cosine of −1.00.", "In a classical Monte Carlo (UppASD) the cooled state orders at 20 K, against 28 K in mean field. Since that state isn't the collinear order that was calculated, neither of its temperatures is given as a value. Couplings from small turns may not hold so far from the calculated order, so they suggest only that turning some spins would lower it.", "The response is on a k-mesh of 343 points, with a smearing of 0.05 eV.", "The remaining notes are on the crystal's structure and ground state.", "r²SCAN puts europium's filled 4f states too high, which often closes a gap, and then makes its magnetic order unreliable. In that functional the crystal's electrons nearly fill whole bands, so the real one may well be a semiconductor.", "r²SCAN+rVV10 can choose the wrong magnetic order in a metal."]}, "run_times": {"this_property": ["r²SCAN+U single point (2 atoms, 6×6×6 k-mesh, spin-polarised, light settings): 6 s on 4 vCPUs (AMD EPYC).", "r²SCAN+U single point with exchange couplings (2 atoms, 7×7×7 k-mesh, spin-polarised): 2.0 min on 4 vCPUs (Intel Xeon).", "UppASD, classical Heisenberg Monte Carlo temperature scan with the model's ground state (1 spin and 88 couplings per cell, supercells of some thousands of spins): 2.2 min on 2 vCPUs (Intel Xeon).", "Together these used 13 vCPU-minutes."]}}